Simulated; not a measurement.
{"formula": "ErNi2Ge2", "space_group": "I4/mmm", "property": "orbital make-up of the electronic states", "method": {"name": "r²SCAN, with Löwdin's projections of the states", "program": "our DFT code", "known_error": "In our tests on 61 crystals, our DFT code and VASP agreed within 0.05 eV on a centre and 1 point on a share nine times in ten, but another choice of orbitals often changes a share by 10 to 60% of itself, and typically moves a centre by 0.1 eV, or by 0.3 for an early metal's d and 0.7 for a metal's p."}, "notes": ["Our DFT code projects the states on free atoms' orbitals, made orthogonal by Löwdin's method, and our own script averages over energy, so counts and shares are approximate.", "A shell's centre is the mean energy of the middle 80% of its filled states, over all its element's atoms, and its marks are the means around their 10% and 90% points. Its count includes its share of the bonds, so a formally empty shell has one too.", "Energies are from the Fermi level, and states are counted down to −12 eV, or −17 for Er 5d, Ge 4s and Ge 4p. A shell may have gaps between its marks, so its centre is a mean and needn't be a level. Weight in a distant band can pull a mark far out, and the centre too.", "Densities of states are of both spins, and are converged to about 5%, except beside narrow peaks and in dips. Those at the Fermi level are averaged over about 0.1 eV, so beside a steep edge they take in its tail.", "The rest of the states lies in shells that aren't named, such as most elements' outer s, or in no orbital, as between the atoms. Most metals' empty p shells aren't projected on, so their neighbours' counts and shares take in part of that weight.", "The d shell of Er is wide enough to take in part of the neighbours' states, so its weight in the filled states and at the Fermi level can be too high.", "The remaining notes are on the crystal's structure and ground state.", "Er is calculated as trivalent, with its 4f electrons held in the core, so their moment and levels are left out. Its PAW file is pslibrary's, regenerated with an added f projector that was set by agreement with VASP."], "values": {"filled_shells": {"Er 5d": {"electrons_per_atom": 2.2, "centre_eV": -2.94, "lower_mark_eV": -8.8, "upper_mark_eV": -0.3}, "Ni 3d": {"electrons_per_atom": 8.9, "centre_eV": -2.13, "lower_mark_eV": -3.6, "upper_mark_eV": -0.8}, "Ge 4s": {"electrons_per_atom": 1.4, "centre_eV": -9.5, "lower_mark_eV": -11.3, "upper_mark_eV": -5.1}, "Ge 4p": {"electrons_per_atom": 3.1, "centre_eV": -3.73, "lower_mark_eV": -6.6, "upper_mark_eV": -1.1}}, "states_at_the_fermi_level_per_eV_per_atom": 0.6, "mean_states_per_eV_per_atom_in_ranges_from_the_fermi_level": {"−1.5 to 0 eV": 0.74, "−0.3 to 0 eV": 0.74, "0 to 0.3 eV": 0.49, "0 to 1.5 eV": 0.33}, "shares_at_the_fermi_level_percent": {"Ni 3d": 50, "Er 5d": 22, "Ge 4p": 21, "Ge 4s": 3, "the rest": 5}, "states_at_the_fermi_level_per_eV_per_atom_of_its_element": {"Er 5d": 0.65, "Ni 3d": 0.75, "Ge 4s": 0.038, "Ge 4p": 0.31}}, "structure": {"cell": {"a": 4.018, "c": 9.67}, "sites": [["Er", "2a", 0, 0, 0], ["Ni", "4d", 0, 0.5, 0.25], ["Ge", "4e", 0, 0, 0.3715]], "relaxed_in": "r²SCAN", "starting_structure": "a calculated one from the Materials Project"}, "ground_state": {"method": "r²SCAN", "program": "our DFT code", "energy_above_hull_meV_per_atom": 0, "magnetic_order_without_4f_moments": "none"}, "notes_on_the_results": {"notes": ["Within 1.5 eV of the Fermi level the density of states, per eV and atom and averaged over about 0.1 eV, is highest (1.27) at the lower end of that range. Within 1.5 eV of the Fermi level it is lowest (0.15) at the upper end of that range."]}, "run_times": {"this_property": ["Our DFT code, r²SCAN single point with density of states (5 atoms, 10×10×10 k-mesh, 18×18×18 k-mesh for the density of states): 29 s on 4 vCPUs (AMD EPYC)."]}}